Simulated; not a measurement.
{"formula": "Nb2NiRuSn2", "space_group": "I-42d", "property": "point defect", "of": {"defect": "As on Sn's site"}, "method": {"name": "HSE06 supercell at one k-point, with the atoms held where r²SCAN left them after a search in PBEsol, and corrected for its size", "program": "VASP 6.6.1, with our DFT code for the band gap and the permittivities, and pydefect 0.10.1 for the correction"}, "notes": ["Charges from +1 to −1 were calculated, in a supercell of 60 atoms whose images lie 11.4 Å apart. There, at one mean-value k-point, away from Γ, VASP relaxed ten defect structures with PBEsol, and then, with r²SCAN, the best at each charge that the defect held. A relaxation stops, often at its first step in the second functional, once it is predicted to gain under 4 meV more in the first or 8 meV in the second, and that gain is counted. One that runs out of steps may have up to 50 meV left. The size correction (after Kumagai and Oba) uses a static permittivity of 35 to 36 by axis.", "Only the nearest neighbours are listed, so longer bonds may be left out.", "A shallow level's depth isn't the hybrid's own, since the model takes its mass and permittivity from the study in r²SCAN.", "The remaining notes are on the crystal's structure and ground state.", "In an intermetallic compound, boride, carbide or silicide of a transition metal, the gap in r²SCAN can be too wide as well as too narrow."], "caution": "Some of these results are doubtful; see the notes after them.", "values": {"host_band_gap_eV": 0.57, "stable_charges": [1, 0], "further_charges_may_be_stable": true, "transition_levels": [{"charges": "+1/0", "above_valence_band_eV": 0.57, "below_conduction_band_eV": 0.0, "kind": "shallow donor"}]}, "structure": {"cell": {"a": 6.085, "c": 12.134}, "sites": [["Nb", "8d", 0.2532, 0.25, 0.125], ["Ni", "4a", 0, 0, 0], ["Ru", "4b", 0, 0, 0.5], ["Sn", "8d", 0.7626, 0.25, 0.125]], "relaxed_in": "r²SCAN", "starting_structure": "a calculated one from the Open Quantum Materials Database"}, "ground_state": {"method": "r²SCAN", "program": "our DFT code", "energy_above_hull_meV_per_atom": 0, "magnetic_order": "none"}, "notes_on_the_results": {"notes": ["VASP then ran HSE06 on two of the defect's structures and on the perfect cell, with the atoms held. Those are the states that were stable in r²SCAN or might become so, and the hybrid hasn't tested any other charge. The valence-band top is the perfect cell's highest level, moved by r²SCAN's step from its k-point to the true top, and the gap of 0.6 eV is HSE06's by our DFT code. These values leave out spin–orbit coupling, which hardly changes the ground state's gap.", "As the Fermi level rises through the gap, the defect's charge goes from +1 to 0. (+1/0) is shallow: no deeper state of its electron was found, and a hydrogen-like model with a calculated band mass of 0.73 free-electron masses binds it by under 0.01 eV. No negative state was found to be stable in the gap.", "Counting from the valence-band top, the study from r²SCAN's energies, in the same gap, has (+1/0) shallow, under 0.01 eV from the conduction-band bottom by a hydrogen-like model.", "At a charge of +1, it has 2 Ni at 2.50 Å, 2 Ru at 2.57 Å and 6 Nb at 2.95 to 3.08 Å, where Sn had 2 Ni at 2.59 Å, 2 Ru at 2.68 Å and 6 Nb at 2.99 to 3.10 Å.", "In HSE06 some of the charge is in a band at a charge of 0, so that state is left out.", "This method can miss carriers that trap themselves on low-spin Co in its oxides, so it may miss one on Ni and Ru here, and a shallow level may in truth be deep. At a charge of −1 the extra electrons spread widely from each of the search's usual starting structures that settled in PBEsol, whose conduction band lies too low. So four distorted starting structures were relaxed again at a k-point where that band lies 0.37 eV higher. None gave a settled structure with those electrons localised in the gap. A DX centre isn't ruled out.", "These further numbers aren't settled. A state at a charge of 0 isn't counted, since some of the charge is in a band. If it is counted, then by HSE06's own states, at +1 and 0, (+1/0) lies 0.06 eV below the conduction-band bottom. The energy of so spread an electron depends on the cell. At its one k-point, the perfect crystal's lowest empty level lies 0.15 eV above the conduction-band bottom, and the electron gains up to 0.12 eV by exchange with itself."], "on_the_method": {"known_error": "Twenty donors' levels were 0.13 eV from measured ones on average, but the eight deeper than 0.1 eV were 0.3 off and the worst 1.2."}}, "run_times": {"this_property": ["Our DFT code, r²SCAN single point (12 atoms, 75 k-points): 10 s on 4 vCPUs (AMD EPYC).", "Our DFT code, HSE06 single point with band energies (12 atoms, 75 k-points, bands at 5 k-points): 2.4 min on 16 vCPUs (AMD EPYC).", "Our DFT code, r²SCAN single point with band energies (12 atoms, 75 k-points, bands at 4 k-points): 8 s on 4 vCPUs (AMD EPYC).", "Our DFT code, r²SCAN DFPT Γ-point phonons, permittivity and Born charges with their ground state (12 atoms, 200 k-points, further k-points of its own for the field's response): 2.6 min on 16 vCPUs (AMD EPYC).", "pydefect, finite-size charge corrections, 10 runs: 2 to 3 s each on 4 vCPUs (AMD EPYC), summing to 21 s.", "Its runs, timed or not, include those on the perfect crystal, and the semilocal search for the defect's structures."]}}